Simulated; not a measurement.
{"film": "amorphous InGaZnO₄ (cooled at 270 K/ps)", "defect": "one added H", "method": "Plane-wave PAW DFT in VASP 6.6.1, with the potentials In_d, Ga_d_GW, Zn, O and H, at 450 eV, in a periodic amorphous cell of about 72 metal atoms, made self-consistent at the one k-point (¼, ¼, ¼). Each run begins with a rough one in PBEsol, which in a charged cell gives a BRMIX warning, as it starts from neutral atoms. Every run is a single point at a structure that r²SCAN relaxed in our DFT code, in a cell that a learned potential had quenched. A defect's structure is a minimum from a search about one site. It needn't be the lowest there, nor its charge the stable one. The cell has one defect for about 100 O, and a uniform background cancels any charge. Its O are matched to the perfect film's by the least movement, which also names any vacant site, and a distance from the defect is from the nearest of that site and its H. r²SCAN and LAK are meta-GGAs, and HSE06 is a screened hybrid. A shift is a core electron's binding energy, as XPS sees it, less its element's mean in the perfect cell. An initial-state shift has no hole, and is that of the depth of r²SCAN's 1s level, for the metals too. A shift with the hole comes from the cost in total energy of taking an electron from one atom's O 1s, In 3d, Ga 2p or Zn 2p shell and out of the cell, while the valence electrons relax, without spin, and the atoms and the other core electrons are held. That cost less the 1s level's depth is set against its mean over eight O, or two atoms of that metal, drawn at random from the perfect cell, and the difference is added to the initial-state shift. A defect's cell is aligned with the perfect one on the levels of the half of the atoms that lie furthest from the defect. The atoms described are any hydroxyl's O, the nearest metal to any H on metal and, where electrons are trapped, the nearby metal or pair of metals whose spheres gain most s electrons in r²SCAN. Beside an H, those must also match the metals that hold the electrons in our DFT code. If that leaves no O or no metal, the most changed one is added, which is that within 4 Å whose 1s level the defect moves most, up or down. In, Ga and Zn count as bonded to O within 2.65, 2.35 and 2.5 Å, and to H within 2.45, 2.2 and 2.25, and H to O within 1.3.", "film's_making": "The film is modelled by 8 cubic, periodic and stoichiometric cells of 168 atoms, with no surface and no hydrogen of their own. A learned potential cooled each from a melt, at 270 K/ps from 1,900 to 700 K, at no pressure. r²SCAN relaxed the cells to zero pressure, though a cube keeps a shear stress of about 1 GPa, and aged them: it put a vacancy (neutral, and +2) or a proton at each O, or a hydride beside each metal atom, relaxed, undid that and relaxed again, and kept any form that was over 0.04 eV lower with no O–O or metal–metal bond. A wider search can still find lower ones. A sputtered or ALD film isn't made so, and its structure may differ.", "known_errors": "An initial-state shift can have the wrong sign beside a defect: in our first 450 or so defects, r²SCAN's hole added 0.4 to 1.0 eV at a hydroxyl, and took 0.3 to 1.0 eV from a metal with trapped electrons, 0.2 ± 0.1 from a hydride's metal and 0.1 ± 0.2 from an O beside a vacancy. Beside a charged defect that was alone, with no free carriers, the shifts would be roughly 0.2 eV higher for each positive charge and lower for each negative one, which can be 100% of them, and that isn't added. The few drawn atoms leave the zero of the shifts with a hole unsure by about 0.04 eV, or 8% of a shift of 0.5 eV. In five defects' cells, a cutoff of 600 eV or four k-points moved r²SCAN's shifts by at most 0.01 eV, or 2% of their mean size. Between gases, such shifts were within about 5% of those of PySCF with all electrons, though each metal had only two or three gases. No larger cell was tried, and no second code has repeated a film.", "lab_check": "Against hydroxyls' measured O 1s shifts in eight crystalline hydroxides and oxyhydroxides, r²SCAN's were 14% (0.16 eV) off on average, mostly too small, which passes our bar of 25%. LAK's and HSE06's were 12% off. In amorphous InGaZnO₄, ZnGa₂O₄ and ZnAl₂O₄, seven separations of O 1s from a metal's line, less the same in that metal's own oxide, were 92% (0.23 eV) off in r²SCAN, which misses that bar, though the sources themselves scatter by 0.1 to 0.3 eV. The shifts of metal–metal bonds in GaSe and InSe had the right sign and were 33% too small, but are too few for a test. No shift at a vacancy or a hydride was checked.", "series": "XPS shifts: added H atoms in amorphous InGaZnO₄ (cooled at 270 K/ps)", "cell": {"name": "cell 8, site 156", "atoms_with_no_defect": "In24 Ga24 Zn24 O96", "side_Å": 12.96, "film's_density_g/cm³": 5.75}, "charge": "−1", "hydrogen_is": "H on metal", "atoms_within_4_Å_of_the_defect_or_described_below,_by_their_numbers_in_this_cell,_xyz_in_Å": "H 168: 0.00 0.00 0.00; Ga 44: 0.68 -1.24 -0.70; Ga 42: 0.81 1.64 -1.14; In 6: -2.05 0.50 0.74; O 110: -0.62 0.38 2.27; O 74: -0.72 2.27 -0.21; O 144: 0.68 0.19 -2.32; O 103: 0.28 -2.34 0.87; O 99: 2.38 1.28 -0.26; O 111: -2.44 0.11 -1.25; Ga 35: -0.04 -1.35 2.43; O 136: 2.48 -1.33 -0.80; O 147: -0.46 -2.31 -1.76; Zn 65: -1.20 -0.37 -2.70; O 156: -2.54 -1.57 1.20; In 16: -1.68 -3.10 -0.17; In 12: 2.69 2.12 1.55; Ga 28: 3.80 -0.16 -0.26; Zn 71: -0.44 3.54 1.34; O 152: 1.18 3.09 -2.19", "about_this_form": ["This form came from a search for H on metal, which usually isn't the lowest at this charge: in r²SCAN a hydroxyl beside a metal–metal bond is often lower."], "atoms": [{"line": "O 1s of atom 144", "is": "the most changed O within 4 Å", "neighbours_(and_how_many_O_each_metal_has)": "Ga at 1.87 Å (4 O), Ga at 1.94 Å (5 O), Zn at 1.99 Å (6 O), Ga at 2.17 Å (4 O)", "from_the_defect_Å": 2.43, "in_the_perfect_film": "Ga at 1.89 Å (4 O), Ga at 1.90 Å (4 O), Zn at 2.02 Å (5 O), Ga at 2.12 Å (5 O)", "moved_from_there_Å": 0.18, "initial-state_shift_in_r²SCAN_eV": -0.08, "of_which_the_change_from_the_perfect_film_eV": -0.76, "shift_with_the_hole_eV": {"r²SCAN": 0.2, "LAK": 0.17, "HSE06": 0.16}}, {"line": "Ga 2p of atom 44", "is": "the nearest metal to an H on metal", "neighbours": "O at 1.81, 1.89, 1.95 and 2.17 Å; H at 1.58 Å; nearest metal Zn at 2.88 Å", "from_the_defect_Å": 1.58, "in_the_perfect_film": "O at 1.78, 1.83, 1.84 and 1.90 Å; nearest metal Zn at 2.96 Å", "moved_from_there_Å": 0.33, "initial-state_shift_in_r²SCAN_eV": -0.13, "of_which_the_change_from_the_perfect_film_eV": -0.23, "shift_with_the_hole_eV": {"r²SCAN": -0.33, "LAK": -0.3, "HSE06": -0.36}}], "other_atoms_within_4_Å": {"columns": "the atom (and its neighbours), its distance from the defect in Å, its initial-state shift in r²SCAN, and the change in that from the perfect film, in eV", "rows": ["Ga 42 (4 O and 1 H, was 4 O) 2.15 -0.12 -0.16", "In 6 (5 O and 1 H, was 5 O) 2.24 0.06 0.12", "O 110 (InGaZn) 2.38 0.07 0.01", "O 74 (InGaZn2) 2.39 0.24 -0.10", "O 103 (InGa2Zn, was InGa2) 2.51 -0.21 -0.24", "O 99 (InGa2) 2.72 -0.16 -0.22", "O 111 (InGaZn) 2.75 -0.69 -0.06", "Ga 35 (4 O) 2.78 -0.27 -0.04", "O 136 (InGa2) 2.93 -0.26 -0.20", "O 147 (InGaZn2, was InGaZn) 2.94 0.09 0.17", "Zn 65 (6 O, was 5 O) 2.98 -0.46 -0.15", "O 156 (In2Zn2) 3.22 -0.41 0.27", "In 16 (6 O) 3.53 -0.07 -0.06", "In 12 (5 O) 3.76 -0.15 -0.07", "Ga 28 (5 O) 3.81 -0.07 -0.11", "Zn 71 (5 O, was 4 O) 3.81 0.14 -0.09", "O 152 (In2Ga) 3.96 -0.21 -0.26"]}, "initial-state_shifts_in_r²SCAN_of_the_cell's_96_O": {"mean_change_from_the_perfect_film_of_the_10_within_4_Å_eV": -0.14, "greatest_eV": {"here": 0.92, "at_the_same_sites_in_the_perfect_film": 0.92}, "number_over_+0.8_eV": {"here": 5, "at_the_same_sites_in_the_perfect_film": 5}}, "rough_addition_to_the_shifts_beside_the_defect_if_it_were_alone,_with_no_background_or_free_carriers,_as_a_point_charge_in_the_film's_calculated_static_permittivity_eV": -0.21, "mean_seconds_for_one_hole_on_16_vCPUs,_with_the_last_two_starting_from_r²SCAN's_orbitals": {"the start in PBEsol": 310, "r²SCAN": 461, "LAK": 547, "HSE06": 2944}, "run_times": ["r²SCAN ground state, with core levels and field gradients, in VASP, 2 runs (168 to 169 atoms): 765 to 862 s each on 16 vCPUs (Intel Xeon).", "single points with a core hole in r²SCAN, then LAK, then HSE06, in VASP, 2 runs (169 atoms): 4,002 to 4,527 s each on 16 vCPUs (AMD EPYC).", "LAK ground state, with core levels and field gradients, in VASP (169 atoms): 915 s on 16 vCPUs (AMD EPYC).", "HSE06 ground state, with core levels and field gradients, in VASP (169 atoms): 3,456 s on 16 vCPUs (AMD EPYC)."]}